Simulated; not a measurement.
{"pair": "K–Mo", "atomic_numbers": [19, 42], "series": ["Short-range repulsion between K and another atom", "Short-range repulsion between Mo and another atom"], "about": "The energy of two neutral atoms as they're pushed together, over that of the separate atoms in the same method. It sets how an ion scatters and slows in plasma etching, sputtering and implantation. Each value is that of the lowest electronic state found with the nuclei at rest. A real collision can be too fast to stay in that state, and can eject electrons, and in a solid the neighbours change the last few eV.", "method": "All-electron calculations in PySCF, spin-unrestricted, with scalar relativity (spin-free X2C), Gaussian nuclei, density fitting and no spin–orbit coupling. The basis is Dyall's uncontracted all-electron triple-zeta one, to which we added even-tempered diffuse functions, and d and f functions in its gaps. It has no counterpoise correction. Of the functionals, r²SCAN is the main one, and only ωB97M-V has a term for dispersion.", "search": "At each distance r²SCAN searched the spins and the numbers of filled σ, π, δ and φ orbitals, in the like double-zeta basis, with real orbitals and the symmetry C2v. It moved one electron at a time, tried the neighbouring distances' configurations and orbitals, and tried opposite spins on the two atoms. The other methods ranked up to twelve of its configurations within 2 eV of its lowest, in that basis. Its own lowest few and each of theirs were then run in the triple-zeta basis, where each method gives its lowest. They all start from r²SCAN's orbitals, so they can miss a state that it puts higher or lacks, as where Hartree–Fock would part the two spins further, or slide into another of the same symmetry. No solution's stability was tested, so one may be a saddle point, and too high. For each free atom, up to eight within 2 eV were run in every method. A d-block atom was also run from every high-spin filling of its s and d orbitals, and of their hybrids. Under about 100 eV, Hartree–Fock then made a like search of its own for the pair, and gives the lower of its two results. MP2 and CCSD(T) weren't run on that search's states.", "correlated_methods": "CCSD(T) is unrestricted MP2 in the triple-zeta basis, plus the difference between CCSD(T) and MP2 in the double-zeta one, without its highest empty orbitals. For the pair it's the lowest over the configurations that are lowest in r²SCAN, ωB97M-V or MP2. A run with an amplitude over 0.6 has broken down, and isn't counted, for the pair or for an atom. CCSD(T) also needs the same Hartree–Fock determinant in both bases. So under 100 eV it isn't given where a jump in the difference between their MP2 correlation energies suggests otherwise, as at about 0.2% of points. MP2 and CCSD(T) correlate the outer 23 of the 61 electrons, and are given only at distances where a gap still lies between those and the rest. In MP2 tests of four heavy pairs that freeze shallow shells, that raised the repulsion by up to 4% at 20 to 110 eV, and by up to 16% at a few eV.", "formulas": "ZBL, Kr–C and Molière aren't calculations of this pair. They're the general screened Coulomb formulas that simulators of sputtering and implantation use, with the last two on Firsov's screening length, as in SDTrimSP's manual (Mutzke et al., report IPP 2019-02).", "numerical_checks": "A sample of 89 pairs was searched again, about twice as widely. Atoms with open d shells are the hardest to search, and there is one such atom in 39 of those pairs, and two in 14. Of the sample's 1845 distances, the second search was over 0.05 eV lower at 5 (at worst by 0.08 eV, for Mg–La at 2.2 Å, or 4% of its energy of 2.11 eV), and the first at 4 (at worst by 0.12 eV, for Br–Zr at 2 Å, or 7.1% of its energy of -1.67 eV). At 24 test geometries of 12 pairs, a much finer grid, exact integrals on the same density, and dropping fewer nearly dependent functions each moved r²SCAN's repulsion by at most 0.004 eV, and at most 0.7%.", "lab_check": "This sort of pair hasn't been checked against measurements, which we have only for pairs of noble gases. Pairs of noble gases missed our check against 26 curves of 14 pairs, which were fitted to the scattering of fast beams between 1954 and 1974, and mostly come from one review (Leonas, Sov. Phys. Usp. 15, 266 (1973)). At the middles of those curves, from 0.4 to 78 eV, r²SCAN's closest approach is off by a mean 5.4% (the mark was 5%, the signed mean is +3.7% and the worst 13%), CCSD(T)'s by 5.4% and the ZBL formula's by 9.7%. In its changes between pairs, of a mean 0.61 Å, r²SCAN is off by 21% (the mark was a third), with the right sign in 219 of the 222 over 0.1 Å.", "doubts": ["Some of these results are doubtful; see the notes after them."], "free_atoms_in_r²SCAN": {"K": {"spin": 1, "highest_filled_level_eV": -2.59}, "Mo": {"spin": 6, "highest_filled_level_eV": -4.82}}, "energies_eV": [{"distance_Å": 0.25, "r²SCAN": 8527.5, "LDA": 8507.3, "PBE0": 8523.5, "ωB97M-V": 8528.0, "Hartree–Fock": 8539.3, "ZBL": 8549.5, "Kr–C": 8469.8, "Molière": 8442.7}, {"distance_Å": 0.3, "r²SCAN": 5641.1, "LDA": 5623.2, "PBE0": 5637.9, "ωB97M-V": 5642.0, "Hartree–Fock": 5653.1, "ZBL": 5561.0, "Kr–C": 5552.9, "Molière": 5720.9}, {"distance_Å": 0.35, "r²SCAN": 3922.0, "LDA": 3906.4, "PBE0": 3919.7, "ωB97M-V": 3922.5, "Hartree–Fock": 3935.1, "MP2": 3929.8, "CCSD(T)": 3930.2, "ZBL": 3774.2, "Kr–C": 3790.2, "Molière": 4057.5}, {"distance_Å": 0.4, "r²SCAN": 2716.7, "LDA": 2704.5, "PBE0": 2714.7, "ωB97M-V": 2716.8, "Hartree–Fock": 2725.0, "MP2": 2720.1, "CCSD(T)": 2720.7, "ZBL": 2648.1, "Kr–C": 2667.8, "Molière": 2972.2}, {"distance_Å": 0.45, "r²SCAN": 1941.9, "LDA": 1931.7, "PBE0": 1940.6, "ωB97M-V": 1942.1, "Hartree–Fock": 1949.5, "MP2": 1944.1, "CCSD(T)": 1944.9, "ZBL": 1908.4, "Kr–C": 1924.4, "Molière": 2228.7}, {"distance_Å": 0.5, "r²SCAN": 1432.8, "LDA": 1423.9, "PBE0": 1432.0, "ωB97M-V": 1433.0, "Hartree–Fock": 1440.7, "MP2": 1434.6, "CCSD(T)": 1435.5, "ZBL": 1405.8, "Kr–C": 1416.8, "Molière": 1700.4}, {"distance_Å": 0.6, "r²SCAN": 830.8, "LDA": 823.4, "PBE0": 830.2, "ωB97M-V": 831.0, "Hartree–Fock": 838.5, "MP2": 831.9, "CCSD(T)": 833.2, "ZBL": 803.2, "Kr–C": 806.6, "Molière": 1026.7}, {"distance_Å": 0.7, "r²SCAN": 507.9, "LDA": 501.8, "PBE0": 507.5, "ωB97M-V": 508.0, "Hartree–Fock": 515.1, "MP2": 508.9, "CCSD(T)": 510.0, "ZBL": 483.5, "Kr–C": 483.5, "Molière": 640.9}, {"distance_Å": 0.8, "r²SCAN": 314.6, "LDA": 309.2, "PBE0": 314.2, "ωB97M-V": 314.5, "Hartree–Fock": 321.9, "MP2": 315.0, "CCSD(T)": 316.3, "ZBL": 302.5, "Kr–C": 301.3, "Molière": 409.3}, {"distance_Å": 0.9, "r²SCAN": 194.2, "LDA": 189.6, "PBE0": 194.0, "ωB97M-V": 194.4, "Hartree–Fock": 202.0, "MP2": 194.1, "CCSD(T)": 195.6, "ZBL": 195.1, "Kr–C": 193.4, "Molière": 265.7}, {"distance_Å": 1.0, "r²SCAN": 124.4, "LDA": 120.4, "PBE0": 124.3, "ωB97M-V": 124.8, "Hartree–Fock": 131.7, "MP2": 124.3, "CCSD(T)": 125.7, "ZBL": 128.9, "Kr–C": 127.0, "Molière": 174.7}, {"distance_Å": 1.1, "r²SCAN": 82.27, "LDA": 78.75, "PBE0": 82.14, "ωB97M-V": 82.47, "Hartree–Fock": 89.09, "MP2": 81.99, "CCSD(T)": 83.37, "ZBL": 86.91, "Kr–C": 84.84, "Molière": 116.1}, {"distance_Å": 1.2, "r²SCAN": 54.81, "LDA": 51.8, "PBE0": 54.84, "ωB97M-V": 55.19, "Hartree–Fock": 61.36, "MP2": 54.7, "CCSD(T)": 55.86, "ZBL": 59.7, "Kr–C": 57.46, "Molière": 77.76}, {"distance_Å": 1.3, "r²SCAN": 37.14, "LDA": 34.42, "PBE0": 37.19, "ωB97M-V": 37.46, "Hartree–Fock": 43.3, "MP2": 37.02, "CCSD(T)": 38.05, "ZBL": 41.69, "Kr–C": 39.33, "Molière": 52.45}, {"distance_Å": 1.4, "r²SCAN": 25.43, "LDA": 22.87, "PBE0": 25.46, "ωB97M-V": 25.52, "Hartree–Fock": 30.86, "MP2": 25.23, "CCSD(T)": 26.16, "ZBL": 29.55, "Kr–C": 27.15, "Molière": 35.59}, {"distance_Å": 1.5, "r²SCAN": 17.49, "LDA": 14.95, "PBE0": 17.31, "ωB97M-V": 17.29, "Hartree–Fock": 22.02, "MP2": 17.13, "CCSD(T)": 17.87, "ZBL": 21.23, "Kr–C": 18.87, "Molière": 24.28}, {"distance_Å": 1.6, "r²SCAN": 12.03, "LDA": 9.692, "PBE0": 11.85, "ωB97M-V": 11.74, "Hartree–Fock": 15.91, "MP2": 11.79, "CCSD(T)": 12.28, "ZBL": 15.46, "Kr–C": 13.19, "Molière": 16.63}, {"distance_Å": 1.8, "r²SCAN": 6.043, "LDA": 4.109, "PBE0": 5.924, "ωB97M-V": 5.645, "Hartree–Fock": 8.709, "MP2": 6.061, "CCSD(T)": 6.119, "ZBL": 8.474, "Kr–C": 6.538, "Molière": 7.896}, {"distance_Å": 2.0, "r²SCAN": 3.06, "LDA": 1.837, "PBE0": 3.101, "ωB97M-V": 2.887, "Hartree–Fock": 5.046, "MP2": 3.336, "CCSD(T)": 3.08, "ZBL": 4.83, "Kr–C": 3.285, "Molière": 3.795}, {"distance_Å": 2.2, "r²SCAN": 1.581, "LDA": 0.592, "PBE0": 1.612, "ωB97M-V": 1.322, "Hartree–Fock": 3.042, "MP2": 1.802, "CCSD(T)": 1.46, "ZBL": 2.842, "Kr–C": 1.669, "Molière": 1.843}, {"distance_Å": 2.4, "r²SCAN": 0.727, "LDA": -0.117, "PBE0": 0.721, "ωB97M-V": 0.377, "Hartree–Fock": 1.872, "MP2": 0.857, "CCSD(T)": 0.494, "ZBL": 1.715, "Kr–C": 0.855, "Molière": 0.902}, {"distance_Å": 2.6, "r²SCAN": 0.186, "LDA": -0.585, "PBE0": 0.143, "ωB97M-V": -0.223, "Hartree–Fock": 1.145, "MP2": 0.26, "CCSD(T)": -0.109, "ZBL": 1.056, "Kr–C": 0.441, "Molière": 0.445}, {"distance_Å": 2.8, "r²SCAN": -0.156, "LDA": -0.868, "PBE0": -0.223, "ωB97M-V": -0.589, "Hartree–Fock": 0.677, "MP2": -0.105, "CCSD(T)": -0.473, "ZBL": 0.66, "Kr–C": 0.229, "Molière": 0.221}, {"distance_Å": 3.0, "r²SCAN": -0.362, "LDA": -1.008, "PBE0": -0.437, "ωB97M-V": -0.786, "Hartree–Fock": 0.375, "MP2": -0.311, "CCSD(T)": -0.669, "ZBL": 0.418, "Kr–C": 0.12, "Molière": 0.11}], "closest_approach": {"about": "The turning point of a head-on collision with that energy in the centre-of-mass frame, by interpolating each method's energies.", "values": [{"energy_eV": 1, "distance_Å": {"r²SCAN": 2.325, "LDA": 2.121, "PBE0": 2.327, "ωB97M-V": 2.258, "Hartree–Fock": 2.653, "MP2": 2.363, "CCSD(T)": 2.283, "ZBL": 2.623, "Kr–C": 2.353, "Molière": 2.371}, "formulas'_errors_in_%_of_r²SCAN's_distance": {"ZBL": 12.8, "Kr–C": 1.2, "Molière": 2.0}, "of_the_methods_but_Hartree–Fock": {"spread_in_%_of_r²SCAN's_distance": 10.4, "against_ZBL": "all stop the atoms closer together"}}, {"energy_eV": 3, "distance_Å": {"r²SCAN": 2.006, "LDA": 1.88, "PBE0": 2.01, "ωB97M-V": 1.989, "Hartree–Fock": 2.206, "MP2": 2.035, "CCSD(T)": 2.008, "ZBL": 2.179, "Kr–C": 2.027, "Molière": 2.065}, "formulas'_errors_in_%_of_r²SCAN's_distance": {"ZBL": 8.6, "Kr–C": 1.0, "Molière": 2.9}, "of_the_methods_but_Hartree–Fock": {"spread_in_%_of_r²SCAN's_distance": 7.8, "against_ZBL": "all stop the atoms closer together"}}, {"energy_eV": 10, "distance_Å": {"r²SCAN": 1.652, "LDA": 1.593, "PBE0": 1.647, "ωB97M-V": 1.643, "Hartree–Fock": 1.752, "MP2": 1.647, "CCSD(T)": 1.657, "ZBL": 1.743, "Kr–C": 1.678, "Molière": 1.736}, "formulas'_errors_in_%_of_r²SCAN's_distance": {"ZBL": 5.5, "Kr–C": 1.6, "Molière": 5.1}, "of_the_methods_but_Hartree–Fock": {"spread_in_%_of_r²SCAN's_distance": 3.9, "against_ZBL": "all stop the atoms closer together"}}, {"energy_eV": 30, "distance_Å": {"r²SCAN": 1.356, "LDA": 1.334, "PBE0": 1.357, "ωB97M-V": 1.358, "Hartree–Fock": 1.408, "MP2": 1.355, "CCSD(T)": 1.363, "ZBL": 1.395, "Kr–C": 1.373, "Molière": 1.445}, "formulas'_errors_in_%_of_r²SCAN's_distance": {"ZBL": 2.9, "Kr–C": 1.2, "Molière": 6.5}, "of_the_methods_but_Hartree–Fock": {"spread_in_%_of_r²SCAN's_distance": 2.2, "against_ZBL": "all stop the atoms closer together"}}, {"energy_eV": 100, "distance_Å": {"r²SCAN": 1.052, "LDA": 1.043, "PBE0": 1.052, "ωB97M-V": 1.053, "Hartree–Fock": 1.07, "MP2": 1.052, "CCSD(T)": 1.055, "ZBL": 1.064, "Kr–C": 1.059, "Molière": 1.137}, "formulas'_errors_in_%_of_r²SCAN's_distance": {"ZBL": 1.1, "Kr–C": 0.6, "Molière": 8.1}, "of_the_methods_but_Hartree–Fock": {"spread_in_%_of_r²SCAN's_distance": 1.1, "against_ZBL": "all stop the atoms closer together"}}, {"energy_eV": 300, "distance_Å": {"r²SCAN": 0.81, "LDA": 0.806, "PBE0": 0.81, "ωB97M-V": 0.81, "Hartree–Fock": 0.815, "MP2": 0.81, "CCSD(T)": 0.811, "ZBL": 0.802, "Kr–C": 0.801, "Molière": 0.872}, "formulas'_errors_in_%_of_r²SCAN's_distance": {"ZBL": -1.0, "Kr–C": -1.1, "Molière": 7.6}, "of_the_methods_but_Hartree–Fock": {"spread_in_%_of_r²SCAN's_distance": 0.6, "against_ZBL": "all stop the atoms farther apart"}}, {"energy_eV": 1000, "distance_Å": {"r²SCAN": 0.565, "LDA": 0.563, "PBE0": 0.564, "ωB97M-V": 0.565, "Hartree–Fock": 0.566, "MP2": 0.565, "CCSD(T)": 0.565, "ZBL": 0.56, "Kr–C": 0.561, "Molière": 0.605}, "formulas'_errors_in_%_of_r²SCAN's_distance": {"ZBL": -0.9, "Kr–C": -0.7, "Molière": 7.2}, "of_the_methods_but_Hartree–Fock": {"spread_in_%_of_r²SCAN's_distance": 0.3, "against_ZBL": "all stop the atoms farther apart"}}, {"energy_eV": 3000, "distance_Å": {"r²SCAN": 0.3862, "LDA": 0.3856, "PBE0": 0.3861, "ωB97M-V": 0.3862, "Hartree–Fock": 0.3866, "MP2": 0.3862, "CCSD(T)": 0.3862, "ZBL": 0.3819, "Kr–C": 0.3829, "Molière": 0.3984}, "formulas'_errors_in_%_of_r²SCAN's_distance": {"ZBL": -1.1, "Kr–C": -0.9, "Molière": 3.2}, "of_the_methods_but_Hartree–Fock": {"spread_in_%_of_r²SCAN's_distance": 0.2, "against_ZBL": "all stop the atoms farther apart"}}]}, "momentum_transfer_cross_section": {"about": "The classical scattering integral of 1 − cos θ over the impact area, at that energy in the centre-of-mass frame, by our own quadrature. A calculated curve counts only where it's positive, so the pair's attraction is left out. The nuclear stopping is the energy that the moving atom loses to one at rest, integrated over the impact area, and so is that area times half its loss in a head-on collision. It's for the elements' mean masses, and leaves out electronic stopping.", "values": [{"energy_eV": 100, "area_Å²": {"r²SCAN": 4.07, "LDA": 4.0, "PBE0": 4.07, "ωB97M-V": 4.09, "Hartree–Fock": 4.26, "MP2": 4.06, "CCSD(T)": 4.11, "ZBL": 4.2, "Kr–C": 4.15, "Molière": 4.71}, "formulas'_errors_in_%_of_r²SCAN's_area": {"ZBL": 3.1, "Kr–C": 1.8, "Molière": 15.7}, "nuclear_stopping": {"K on Mo": {"energy_in_the_laboratory_eV": 141, "eV_Å²": {"r²SCAN": 236.0, "ZBL": 243.0}}, "Mo on K": {"energy_in_the_laboratory_eV": 345, "eV_Å²": {"r²SCAN": 579.0, "ZBL": 597.0}}}}, {"energy_eV": 300, "area_Å²": {"r²SCAN": 2.46, "LDA": 2.44, "PBE0": 2.46, "ωB97M-V": 2.46, "Hartree–Fock": 2.5, "MP2": 2.46, "CCSD(T)": 2.47, "ZBL": 2.46, "Kr–C": 2.45, "Molière": 2.88}, "formulas'_errors_in_%_of_r²SCAN's_area": {"ZBL": 0.0, "Kr–C": -0.3, "Molière": 17.2}, "nuclear_stopping": {"K on Mo": {"energy_in_the_laboratory_eV": 422, "eV_Å²": {"r²SCAN": 427.0, "ZBL": 427.0}}, "Mo on K": {"energy_in_the_laboratory_eV": 1036, "eV_Å²": {"r²SCAN": 1050.0, "ZBL": 1050.0}}}}, {"energy_eV": 1000, "area_Å²": {"r²SCAN": 1.28, "LDA": 1.28, "PBE0": 1.28, "ωB97M-V": 1.28, "Hartree–Fock": 1.29, "MP2": 1.29, "CCSD(T)": 1.29, "ZBL": 1.25, "Kr–C": 1.25, "Molière": 1.48}, "formulas'_errors_in_%_of_r²SCAN's_area": {"ZBL": -2.6, "Kr–C": -2.4, "Molière": 15.5}, "nuclear_stopping": {"K on Mo": {"energy_in_the_laboratory_eV": 1407, "eV_Å²": {"r²SCAN": 743.0, "ZBL": 724.0}}, "Mo on K": {"energy_in_the_laboratory_eV": 3454, "eV_Å²": {"r²SCAN": 1820.0, "ZBL": 1780.0}}}}, {"energy_eV": 3000, "area_Å²": {"r²SCAN": 0.622, "LDA": 0.62, "PBE0": 0.622, "ωB97M-V": 0.622, "Hartree–Fock": 0.623, "MP2": 0.623, "CCSD(T)": 0.623, "ZBL": 0.611, "Kr–C": 0.615, "Molière": 0.695}, "formulas'_errors_in_%_of_r²SCAN's_area": {"ZBL": -1.7, "Kr–C": -1.2, "Molière": 11.7}, "nuclear_stopping": {"K on Mo": {"energy_in_the_laboratory_eV": 4222, "eV_Å²": {"r²SCAN": 1080.0, "ZBL": 1060.0}}, "Mo on K": {"energy_in_the_laboratory_eV": 10362, "eV_Å²": {"r²SCAN": 2650.0, "ZBL": 2610.0}}}}]}, "electronic_states": {"about": "In r²SCAN. The screening is the energy as a share of the bare nuclei's repulsion. The spin is the excess of electrons with one spin over those with the other, or 2S. Where S² is well over S(S + 1), the determinant mixes several spin states, and its spin needn't be the true ground state's. Other methods' spins are given where their lowest configuration's differs. A dipole is positive if the second atom's end is. The next configuration's energy is over the lowest's, and is given only where one that was run lies within 1 eV. It has to differ in its numbers of σ, π, δ or φ electrons, or of doubly filled orbitals.", "values": [{"distance_Å": 0.25, "screening": 0.186, "electrons": "24 σ, 26 π, 11 δ", "spin": 3, "S²": 3.8, "highest_filled_level_eV": -5.29, "dipole_D": 1.48, "starts_tried": 26}, {"distance_Å": 0.3, "screening": 0.147, "electrons": "25 σ, 26 π, 10 δ", "spin": 5, "S²": 8.75, "highest_filled_level_eV": -5.55, "dipole_D": 0.34, "starts_tried": 21}, {"distance_Å": 0.35, "screening": 0.119, "electrons": "26 σ, 26 π, 9 δ", "spin": 3, "S²": 3.77, "highest_filled_level_eV": -4.9, "dipole_D": 0.39, "next_configuration_eV": 0.9, "starts_tried": 21}, {"distance_Å": 0.4, "screening": 0.0946, "electrons": "27 σ, 26 π, 8 δ", "spin": 3, "S²": 3.76, "highest_filled_level_eV": -4.41, "dipole_D": -2.63, "next_configuration_eV": 0.75, "starts_tried": 20}, {"distance_Å": 0.45, "screening": 0.076, "electrons": "27 σ, 26 π, 8 δ", "spin": 3, "S²": 3.75, "highest_filled_level_eV": -4.21, "dipole_D": -3.06, "next_configuration_eV": 0.25, "starts_tried": 15}, {"distance_Å": 0.5, "screening": 0.0623, "electrons": "26 σ, 27 π, 8 δ", "spin": 1, "S²": 0.77, "highest_filled_level_eV": -4.83, "dipole_D": 0.8, "next_configuration_eV": 0.97, "starts_tried": 12}, {"distance_Å": 0.6, "screening": 0.0434, "electrons": "25 σ, 28 π, 8 δ", "spin": 1, "S²": 0.76, "highest_filled_level_eV": -5.01, "dipole_D": 1.58, "starts_tried": 7}, {"distance_Å": 0.7, "screening": 0.0309, "electrons": "25 σ, 28 π, 8 δ", "spin": 1, "S²": 0.76, "highest_filled_level_eV": -4.85, "dipole_D": 2.08, "starts_tried": 6}, {"distance_Å": 0.8, "screening": 0.0219, "electrons": "25 σ, 28 π, 8 δ", "spin": 1, "S²": 0.76, "highest_filled_level_eV": -5.09, "dipole_D": 3.47, "next_configuration_eV": 0.01, "starts_tried": 11}, {"distance_Å": 0.9, "screening": 0.0152, "electrons": "26 σ, 27 π, 8 δ", "spin": 1, "S²": 0.75, "highest_filled_level_eV": -4.34, "dipole_D": 2.05, "starts_tried": 13}, {"distance_Å": 1.0, "screening": 0.0108, "electrons": "27 σ, 26 π, 8 δ", "spin": 3, "S²": 3.76, "highest_filled_level_eV": -4.55, "dipole_D": 0.16, "spin_in_other_methods": {"ωB97M-V": 1}, "next_configuration_eV": 0.46, "starts_tried": 18}, {"distance_Å": 1.1, "screening": 0.00788, "electrons": "28 σ, 26 π, 7 δ", "spin": 3, "S²": 3.76, "highest_filled_level_eV": -4.53, "dipole_D": 0.53, "next_configuration_eV": 0.02, "starts_tried": 23}, {"distance_Å": 1.2, "screening": 0.00572, "electrons": "28 σ, 26 π, 7 δ", "spin": 3, "S²": 3.76, "highest_filled_level_eV": -4.39, "dipole_D": 0.72, "starts_tried": 18}, {"distance_Å": 1.3, "screening": 0.0042, "electrons": "28 σ, 26 π, 7 δ", "spin": 3, "S²": 3.76, "highest_filled_level_eV": -3.65, "dipole_D": 0.47, "next_configuration_eV": 0.58, "starts_tried": 23}, {"distance_Å": 1.4, "screening": 0.0031, "electrons": "28 σ, 26 π, 7 δ", "spin": 3, "S²": 3.76, "highest_filled_level_eV": -3.12, "dipole_D": 0.03, "spin_in_other_methods": {"Hartree–Fock": 5}, "next_configuration_eV": 0.21, "starts_tried": 23}, {"distance_Å": 1.5, "screening": 0.00228, "electrons": "28 σ, 27 π, 6 δ", "spin": 3, "S²": 3.77, "highest_filled_level_eV": -3.01, "dipole_D": -0.66, "spin_in_other_methods": {"Hartree–Fock": 5}, "next_configuration_eV": 0.06, "starts_tried": 22}, {"distance_Å": 1.6, "screening": 0.00167, "electrons": "28 σ, 27 π, 6 δ", "spin": 3, "S²": 3.78, "highest_filled_level_eV": -2.87, "dipole_D": -1.28, "spin_in_other_methods": {"Hartree–Fock": 5}, "next_configuration_eV": 0.25, "starts_tried": 26}, {"distance_Å": 1.8, "screening": 0.000947, "electrons": "29 σ, 26 π, 6 δ", "spin": 5, "S²": 8.79, "highest_filled_level_eV": -3.04, "dipole_D": -5.54, "spin_in_other_methods": {"LDA": 3, "PBE0": 3, "ωB97M-V": 3, "MP2": 3, "CCSD(T)": 3}, "next_configuration_eV": 0.02, "starts_tried": 21}, {"distance_Å": 2.0, "screening": 0.000533, "electrons": "29 σ, 26 π, 6 δ", "spin": 5, "S²": 8.83, "highest_filled_level_eV": -3.4, "dipole_D": -5.47, "next_configuration_eV": 0.56, "starts_tried": 16}, {"distance_Å": 2.2, "screening": 0.000303, "electrons": "29 σ, 26 π, 6 δ", "spin": 5, "S²": 8.89, "highest_filled_level_eV": -3.13, "dipole_D": -5.13, "next_configuration_eV": 0.68, "starts_tried": 16}, {"distance_Å": 2.4, "screening": 0.000152, "electrons": "29 σ, 26 π, 6 δ", "spin": 5, "S²": 8.94, "highest_filled_level_eV": -3.03, "dipole_D": -4.67, "next_configuration_eV": 0.78, "starts_tried": 16}, {"distance_Å": 2.6, "screening": 4.21e-05, "electrons": "29 σ, 26 π, 6 δ", "spin": 5, "S²": 8.97, "highest_filled_level_eV": -2.98, "dipole_D": -4.38, "next_configuration_eV": 0.66, "starts_tried": 17}, {"distance_Å": 2.8, "screening": -3.81e-05, "electrons": "29 σ, 26 π, 6 δ", "spin": 5, "S²": 9.0, "highest_filled_level_eV": -2.94, "dipole_D": -4.3, "next_configuration_eV": 0.59, "starts_tried": 17}, {"distance_Å": 3.0, "screening": -9.44e-05, "electrons": "29 σ, 26 π, 6 δ", "spin": 5, "S²": 9.04, "highest_filled_level_eV": -2.93, "dipole_D": -4.24, "next_configuration_eV": 0.54, "starts_tried": 17}]}, "convergence_with_the_basis": [{"distance_Å": 0.4, "r²SCAN_eV": {"double_zeta": 2733.6, "triple_zeta": 2716.7, "quadruple_zeta": 2714.3}, "triple_over_quadruple_in_%": 0.1}, {"distance_Å": 0.8, "r²SCAN_eV": {"double_zeta": 319.1, "triple_zeta": 314.6, "quadruple_zeta": 313.7}, "triple_over_quadruple_in_%": 0.3}, {"distance_Å": 1.4, "r²SCAN_eV": {"double_zeta": 26.25, "triple_zeta": 25.43, "quadruple_zeta": 25.26}, "triple_over_quadruple_in_%": 0.7}, {"distance_Å": 2.0, "r²SCAN_eV": {"double_zeta": 3.164, "triple_zeta": 3.06, "quadruple_zeta": 3.042}, "triple_over_quadruple_in_%": 0.6}], "against_VASP": {"about": "How close VASP's PAW files can come. These are other runs than those above: r²SCAN without spin and with Fermi smearing of 0.3 eV, for the pair and its atoms, so that both codes treat spin and occupations alike. The values are free energies. VASP had its PBE-made files, a cubic box of 11 Å and the stated cutoff. Its error is against PySCF with all electrons, and includes those of its frozen cores, its overlapping spheres, its cutoff and its box, and that of PySCF's basis. The box's reached 3.5% in tests with Cs, at 3 eV. VASP's error is given as a percentage only where the all-electron repulsion is over 3 eV. A null is a run that didn't converge or finish, as VASP's may not where its spheres overlap far.", "values": [{"distance_Å": 0.9, "all_electrons_eV": 190.3, "VASP_eV": {"K_pv and Mo at 400 eV": 108.2, "K_sv and Mo_pv at 400 eV": 201.8, "K_sv_GW and Mo_sv_GW at 900 eV": 218.7}, "error_in_%": {"K_pv and Mo at 400 eV": -43.1, "K_sv and Mo_pv at 400 eV": 6.0, "K_sv_GW and Mo_sv_GW at 900 eV": 14.9}}, {"distance_Å": 1.0, "all_electrons_eV": 120.8, "VASP_eV": {"K_pv and Mo at 400 eV": 72.64, "K_sv and Mo_pv at 400 eV": 134.6, "K_sv_GW and Mo_sv_GW at 900 eV": 141.4}, "error_in_%": {"K_pv and Mo at 400 eV": -39.9, "K_sv and Mo_pv at 400 eV": 11.4, "K_sv_GW and Mo_sv_GW at 900 eV": 17.0}}, {"distance_Å": 1.1, "all_electrons_eV": 78.52, "VASP_eV": {"K_pv and Mo at 400 eV": 48.95, "K_sv and Mo_pv at 400 eV": 91.19, "K_sv_GW and Mo_sv_GW at 900 eV": 90.73}, "error_in_%": {"K_pv and Mo at 400 eV": -37.7, "K_sv and Mo_pv at 400 eV": 16.1, "K_sv_GW and Mo_sv_GW at 900 eV": 15.6}}, {"distance_Å": 1.2, "all_electrons_eV": 51.44, "VASP_eV": {"K_pv and Mo at 400 eV": 33.09, "K_sv and Mo_pv at 400 eV": 61.08, "K_sv_GW and Mo_sv_GW at 900 eV": 57.86}, "error_in_%": {"K_pv and Mo at 400 eV": -35.7, "K_sv and Mo_pv at 400 eV": 18.7, "K_sv_GW and Mo_sv_GW at 900 eV": 12.5}}, {"distance_Å": 1.3, "all_electrons_eV": 33.86, "VASP_eV": {"K_pv and Mo at 400 eV": 22.36, "K_sv and Mo_pv at 400 eV": 39.91, "K_sv_GW and Mo_sv_GW at 900 eV": 36.76}, "error_in_%": {"K_pv and Mo at 400 eV": -34.0, "K_sv and Mo_pv at 400 eV": 17.9, "K_sv_GW and Mo_sv_GW at 900 eV": 8.6}}, {"distance_Å": 1.4, "all_electrons_eV": 22.1, "VASP_eV": {"K_pv and Mo at 400 eV": 15.03, "K_sv and Mo_pv at 400 eV": 25.43, "K_sv_GW and Mo_sv_GW at 900 eV": 23.25}, "error_in_%": {"K_pv and Mo at 400 eV": -32.0, "K_sv and Mo_pv at 400 eV": 15.1, "K_sv_GW and Mo_sv_GW at 900 eV": 5.2}}, {"distance_Å": 1.5, "all_electrons_eV": 14.13, "VASP_eV": {"K_pv and Mo at 400 eV": 9.95, "K_sv and Mo_pv at 400 eV": 15.86, "K_sv_GW and Mo_sv_GW at 900 eV": 14.52}, "error_in_%": {"K_pv and Mo at 400 eV": -29.6, "K_sv and Mo_pv at 400 eV": 12.2, "K_sv_GW and Mo_sv_GW at 900 eV": 2.7}}, {"distance_Å": 1.6, "all_electrons_eV": 8.755, "VASP_eV": {"K_pv and Mo at 400 eV": 6.43, "K_sv and Mo_pv at 400 eV": 9.687, "K_sv_GW and Mo_sv_GW at 900 eV": 8.856}, "error_in_%": {"K_pv and Mo at 400 eV": -26.6, "K_sv and Mo_pv at 400 eV": 10.6, "K_sv_GW and Mo_sv_GW at 900 eV": 1.2}}, {"distance_Å": 1.8, "all_electrons_eV": 2.861, "VASP_eV": {"K_pv and Mo at 400 eV": 2.368, "K_sv and Mo_pv at 400 eV": 3.268, "K_sv_GW and Mo_sv_GW at 900 eV": 2.878}}, {"distance_Å": 2.0, "all_electrons_eV": 0.502, "VASP_eV": {"K_pv and Mo at 400 eV": 0.566, "K_sv and Mo_pv at 400 eV": 0.726, "K_sv_GW and Mo_sv_GW at 900 eV": 0.533}}, {"distance_Å": 2.2, "all_electrons_eV": -0.359, "VASP_eV": {"K_pv and Mo at 400 eV": -0.203, "K_sv and Mo_pv at 400 eV": -0.24, "K_sv_GW and Mo_sv_GW at 900 eV": -0.325}}]}, "notes_on_the_results": {"doubts": ["At 2.2, 2.4, 2.6, 2.8, 3 Å a coupled-cluster amplitude is over 0.25, so one determinant describes the pair poorly, and MP2 and CCSD(T) are less sure there."]}, "run_times": ["a free atom's levels in PySCF, in r²SCAN and then Hartree–Fock, to choose its frozen core, 2 runs (1 atoms): 3 to 10 s each on 16 vCPUs (AMD EPYC).", "all-electron runs of a free atom in PySCF: a search of its configurations in r²SCAN, and then LDA, PBE0, ωB97M-V, Hartree–Fock, MP2 and CCSD(T), 2 runs (1 atoms): 12 to 209 s each on 16 vCPUs (AMD EPYC).", "all-electron runs of the pair at each distance in PySCF: a search of its configurations in r²SCAN, and then LDA, PBE0, ωB97M-V, Hartree–Fock, MP2 and CCSD(T) (2 atoms): 4,103 s on 32 vCPUs (AMD EPYC).", "a search of the pair's configurations, in all-electron Hartree–Fock in PySCF (2 atoms): 1,479 s on 16 vCPUs (AMD EPYC).", "all-electron runs of a free atom in PySCF, from each high-spin filling of its s and d orbitals: r²SCAN, LDA, PBE0, ωB97M-V, Hartree–Fock, MP2 and CCSD(T) (1 atoms): 227 s on 16 vCPUs (AMD EPYC).", "all-electron r²SCAN single points without spin in PySCF, of the pair and its atoms (2 atoms): 123 s on 16 vCPUs (Intel Xeon)."]}